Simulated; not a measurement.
{"case": "Ge in place of Ga at the interface of Pt(001) on GaAs(001)", "method": "The results below are calculated by density functional theory, and not measured. Each follows the name of its functional. The learned potential PET-MAD relaxed 58 starting structures. From its lowest and displacements of the best, r²SCAN in our DFT code (PAW, 500 eV, Gaussian smearing of 0.1 eV) relaxed 12 to 0.02 eV/Å on a shifted 3×3 k-mesh, and gave the listed sites' values on 5×5. The slab has a dipole correction. Its two ends are held, at the distance that PET-MAD's relaxation or else the clean cell gave, unless r²SCAN's stress across it was over 0.3 GPa and so reset that. HSE06, also in our DFT code, ran on the whole cell at r²SCAN's structures. Its value is its difference from r²SCAN on 2×2, added to r²SCAN's. Taking that on 2×2 with another shift instead moves the energies and shifts that are given by up to 0.05 eV. For 3 of HSE06's sites our DFT code warned that a state with a gap or unpaired electrons might lie lower, which wasn't pursued. Band edges are the bulk crystal's in the same functional, placed in the cell by the potential at its atoms. For the lower density, only each region's lowest site, and any undistorted rival of a distorted one, were relaxed again by r²SCAN in a wider cell, with spin where they had it and values on 3×3. The meshes leave a change of under about 0.03 eV between the densities unresolved. A site has spin only where a moment is given. Nothing has spin–orbit coupling.", "check_against_measurements": "Too few measurements were found to check this method on compounds: r²SCAN missed 5 measured shifts of the barrier, all but one by hydrogen at an unknown density, by 0.06 eV (root mean square), against 0.14 eV for guessing no change. At contacts on Si and Ge the same method failed its checks of both segregation energies and shifts. No measurement tested a segregation or partition energy at a contact on a compound, which site is lowest, the barriers themselves, or any value in HSE06 or at the lower density.", "numerical_checks": "In 24 cases at contacts, r²SCAN single points in VASP came within 0.08 eV of our DFT code's for one segregation energy each and any shift, and a finer k-mesh moved those by up to 0.04 eV. A longer search found no lower site for that energy but for a form of Se in Si that only a dense sheet can take. A slab thinner by a fifth moved four dopants' energies at one contact by up to 0.07 eV from the semiconductor's interior and 0.13 eV from the metal's.", "limits": "This is one ordered interface at 0 K, with one dopant atom in each cell. It has no steps, dislocations, vacancies, clusters or second phases, which can dominate a real sample, and nothing tests whether so much of the dopant would dissolve.", "interface": "Calculated figures here are r²SCAN's, unless another method is named. Pt (fcc, space group Fm-3m, with a = 3.94 Å before straining) is laid with its (001) face on GaAs(001), and its [1 0 0] direction along the semiconductor's [1 1 0]. The semiconductor has r²SCAN's own lattice, and the contact is strained to fit it, by +1.7% both along that direction and across it. That leaves it under a mean tension of 1.9 GPa, which a relaxed film lacks. That stress lowers a dopant's energy inside the contact by about 0.06 eV for each 5 Å³ that it adds, and does the opposite for one that shrinks the crystal. This orientation was picked because it fits a small cell, and needn't be the one in which a real film grows. The GaAs ends in a plane of 4 Ga. The next plane has 8 Pt, and the one over it 8 Pt. The bonds from the semiconductor to the contact, up to 1.2 times the sum of the covalent radii, are 16 Ga–Pt of 2.54 to 2.59 Å and 2 As–Pt of 2.69 Å. The slab has 30 Å of the semiconductor under 16 Å of the contact. The contact's far face is held on the strained crystal's sites, and is bare. The clean slab is calculated without spin, though r²SCAN would give the contact moments of up to 0.4 μB an atom, which the real metal lacks. Hydrogen closes 6 of the 8 bonds of the semiconductor's far face, and lone pairs fill the rest. The learned potential PET-MAD searched over where each crystal ends and how the two lie, with single atoms of Pt added or removed, and r²SCAN relaxed 10 of its lowest structures. The lowest of those was taken, with chemical potentials in the middle of their range. Short anneals with that potential then found no lower arrangement of the same atoms. The search may have missed a lower structure, and kept only abrupt ones, so any mixing or further reaction of the two crystals is left out. The structure wasn't compared with a measured one.", "definitions": "The segregation energy is that of the cell with Ge on the lowest site found at the interface, less that with it on the lowest found in one side's interior, both in place of Ga. It is negative where the dopant prefers the interface, which reaches from about 4.0 Å under the boundary to 3.7 Å over it. The boundary is the height at which GaAs, below, meets Pt. The energies in sites count from that lowest site at the interface. Every cell is neutral and has one dopant, so in an interior too the dopants form a sheet. Its carriers can pass to the other side, 1 to 2 nm away, so that reference isn't a bulk crystal's at a set Fermi level. The shift is the doped cell's barrier for electrons less the clean cell's, from the electrostatic potential at the deep atoms of each side, so that it includes any band bending in the first 1 to 2 nm. The barrier for holes changes by as much the other way. A barrier lies between the Fermi level and a band edge of bulk GaAs, and is negative where the Fermi level is in that band. It wasn't tried in place of As or Pt or as an interstitial, where it may lie lower.", "warnings": ["HSE06 had a coarse k-mesh here, on which other contacts' shifts were up to about 0.1 eV off.", "Some of these results are doubtful; see the notes after them."], "dopant_density_in_1e14_per_cm2": 1.56, "segregation_energy_eV": {"from the interior of GaAs": {"r2SCAN": -1.22, "HSE06": -1.32}}, "electron_barrier_shift_eV": {"r2SCAN": 0.01, "HSE06": 0.02}, "lowest_site_at_the_interface": {"relaxed_in": "r2SCAN", "place": "the first atomic layer of GaAs", "sort": "in place of Ga", "height_over_the_boundary_A": -0.7, "neighbours": "4 Pt at 2.47 to 2.63 Å and 2 As at 2.54 Å", "replaces_atom": 82}, "barriers_eV": {"r2SCAN": {"clean": {"for electrons": 0.59, "for holes": 0.37}, "doped": {"for electrons": 0.6, "for holes": 0.36}}, "HSE06": {"clean": {"for electrons": 0.84, "for holes": 0.51}, "doped": {"for electrons": 0.86, "for holes": 0.49}}}, "at_a_lower_density_in_r2SCAN": {"dopant_density_in_1e14_per_cm2": 0.78, "segregation_energy_eV": {"from the interior of GaAs": -1.14}, "electron_barrier_shift_eV": 0.0, "neighbours_at_the_interface": "4 Pt at 2.47 to 2.63 Å and 2 As at 2.52 to 2.53 Å"}, "sites": [{"relaxed_in": "r2SCAN", "place": "the interior of GaAs", "sort": "in place of Ga", "height_over_the_boundary_A": -15.0, "neighbours": "4 As at 2.50 to 2.51 Å", "replaces_atom": 39, "counts_as_the_interface": false, "energy_eV": {"r2SCAN": 1.22, "HSE06": 1.32}, "raises_the_upper_ends_levels_against_the_lowers_by_eV": {"r2SCAN": 0.99}}, {"relaxed_in": "r2SCAN", "place": "the seventh atomic layer of GaAs", "sort": "in place of Ga", "height_over_the_boundary_A": -9.3, "neighbours": "4 As at 2.46 to 2.48 Å", "replaces_atom": 43, "counts_as_the_interface": false, "energy_eV": {"r2SCAN": 0.95}, "raises_the_upper_ends_levels_against_the_lowers_by_eV": {"r2SCAN": 0.9}}, {"relaxed_in": "r2SCAN", "place": "the third atomic layer of GaAs", "sort": "in place of Ga", "height_over_the_boundary_A": -3.8, "neighbours": "4 As at 2.46 to 2.47 Å", "replaces_atom": 100, "counts_as_the_interface": true, "energy_eV": {"r2SCAN": 0.37, "HSE06": 0.33}, "electron_barrier_shift_eV": {"r2SCAN": -0.2, "HSE06": -0.21}}, {"relaxed_in": "r2SCAN", "place": "the first atomic layer of GaAs", "sort": "in place of Ga", "height_over_the_boundary_A": -0.7, "neighbours": "4 Pt at 2.47 to 2.63 Å and 2 As at 2.54 Å", "replaces_atom": 82, "counts_as_the_interface": true, "energy_eV": {"r2SCAN": 0.0, "HSE06": 0.0}, "electron_barrier_shift_eV": {"r2SCAN": 0.01, "HSE06": 0.02}}], "change_in_an_electrons_potential_energy": {"about": "In r²SCAN, with the dopant on that lowest site: the median over the other atoms in slices of 4 Å, against the deep atoms of GaAs.", "height_over_the_boundary_A": [-30, -26, -22, -18, -14, -10, -7, -2, 2, 6, 9, 13, 16], "eV": [0.0, 0.0, 0.0, 0.0, 0.0, 0.0, 0.0, 0.0, 0.0, -0.01, 0.0, -0.01, 0.0]}, "structures": {"about": "Cartesian positions in Å, both relaxed in r²SCAN. The doped one has the lowest site at the interface, and began from PET-MAD's relaxed structure. Atoms count from 1.", "cell": [[8.0141, 0.0, 0.0], [0.0, 8.0141, 0.0], [0.0, 0.0, 60.8403]], "boundary_z": 38.16, "held_atoms": [1, 2, 8, 9, 15, 16, 22, 23, 29, 30, 31, 32, 33, 34, 123, 124, 129, 130, 135, 136, 141, 142, 147, 148, 153, 154, 159, 160, 165, 166], "clean": ["As 1.995 0.055 7.341", "Ga 4.171 4.026 8.948", "As 3.997 6.024 10.361", "Ga 6.001 1.984 11.778", "As 6.001 4.008 13.180", "Ga -0.001 0.003 14.614", "As 8.004 2.006 16.031", "As 1.994 3.874 7.729", "Ga 3.824 0.018 8.948", "As 3.997 2.017 10.360", "Ga 6.001 6.032 11.780", "As 6.001 0.002 13.211", "Ga 7.995 4.010 14.614", "As 8.004 6.013 16.031", "As 6.002 7.880 7.730", "Ga 7.831 4.026 8.948", "As 8.005 6.025 10.361", "Ga 1.994 2.025 11.780", "As 1.994 4.009 13.212", "Ga 3.989 0.003 14.614", "As 3.998 2.006 16.031", "As 6.001 4.060 7.341", "Ga 0.165 0.019 8.948", "As 8.005 2.018 10.361", "Ga 1.994 5.991 11.779", "As 1.994 0.001 13.181", "Ga 4.007 4.010 14.614", "As 3.998 6.013 16.031", "H 1.994 6.561 7.213", "H 1.994 4.654 6.445", "H 1.993 2.507 7.095", "H 6.002 6.513 7.095", "H 6.001 0.646 6.446", "H 6.001 2.552 7.217", "Ga 1.994 6.011 17.447", "As 1.994 0.003 18.863", "Ga 3.996 4.010 20.285", "As 3.994 6.013 21.703", "Ga 6.001 2.006 23.114", "As 6.001 4.010 24.529", "Ga 7.995 0.003 25.956", "As 7.990 2.006 27.374", "Ga 1.994 6.013 28.763", "As 1.994 0.003 30.169", "Ga 3.955 4.010 31.629", "Ga 1.994 2.009 17.448", "As 1.994 4.010 18.867", "Ga 3.994 0.003 20.285", "As 3.994 2.006 21.702", "Ga 6.001 6.014 23.114", "As 6.001 0.003 24.530", "Ga 7.995 4.010 25.956", "As 7.990 6.013 27.374", "Ga 1.994 2.006 28.763", "As 1.994 4.010 30.169", "Ga 3.955 0.003 31.629", "Ga 6.001 6.016 17.451", "As 6.001 0.003 18.871", "Ga 8.005 4.010 20.285", "As 8.007 6.013 21.703", "Ga 1.994 2.007 23.127", "As 1.994 4.010 24.548", "Ga 4.006 0.003 25.956", "As 4.012 2.006 27.374", "Ga 6.001 6.013 28.821", "As 6.001 0.003 30.251", "Ga 0.032 4.010 31.629", "Ga 6.001 2.004 17.450", "As 6.001 4.010 18.867", "Ga 8.007 0.003 20.285", "As 8.007 2.006 21.702", "Ga 1.994 6.013 23.127", "As 1.994 0.003 24.547", "Ga 4.006 4.010 25.956", "As 4.012 6.013 27.374", "Ga 6.001 2.006 28.821", "As 6.001 4.010 30.251", "Ga 0.032 0.003 31.629", "As 3.927 6.013 33.047", "Ga 6.000 2.006 34.329", "As 6.000 4.010 35.696", "Ga 7.819 0.003 37.338", "Pt 7.984 2.006 38.904", "Pt 6.000 2.006 40.954", "Pt 3.981 2.006 42.836", "Pt 3.919 0.003 40.898", "Pt 1.993 0.003 42.835", "Pt 1.993 0.002 38.725", "As 3.927 2.006 33.047", "Ga 6.000 6.013 34.329", "As 6.000 0.003 35.696", "Ga 7.819 4.010 37.338", "Pt 7.983 6.014 38.904", "Pt 6.000 6.013 40.954", "Pt 3.981 6.014 42.836", "Pt 3.919 4.010 40.898", "Pt 1.993 4.010 42.835", "Pt 1.993 4.011 38.725", "As 0.059 6.013 33.047", "Ga 1.993 2.006 34.605", "As 1.993 4.010 36.041", "Ga 4.181 0.003 37.338", "Pt 4.016 2.006 38.904", "Pt 1.993 2.006 40.847", "Pt 0.005 2.006 42.836", "Pt 0.067 0.003 40.898", "Pt 6.000 0.003 42.812", "Pt 6.000 0.003 39.110", "As 0.059 2.006 33.047", "Ga 1.993 6.013 34.606", "As 1.993 0.003 36.041", "Ga 4.181 4.010 37.338", "Pt 4.017 6.013 38.904", "Pt 1.993 6.013 40.847", "Pt 0.005 6.014 42.836", "Pt 0.067 4.010 40.898", "Pt 6.000 4.010 42.812", "Pt 6.000 4.010 39.110", "Pt 6.000 2.006 44.730", "Pt 4.005 2.006 46.669", "Pt 1.993 2.007 48.607", "Pt 8.002 2.007 50.527", "Pt 6.000 2.006 52.421", "Pt 3.997 2.006 54.340", "Pt 3.995 0.003 44.751", "Pt 1.993 0.003 46.679", "Pt 8.006 0.003 48.605", "Pt 6.000 0.003 50.523", "Pt 3.996 0.003 52.421", "Pt 1.993 0.003 54.340", "Pt 6.000 6.014 44.730", "Pt 4.005 6.014 46.669", "Pt 1.993 6.014 48.607", "Pt 8.002 6.014 50.527", "Pt 6.000 6.014 52.421", "Pt 3.997 6.014 54.340", "Pt 3.995 4.010 44.751", "Pt 1.993 4.010 46.679", "Pt 8.006 4.010 48.605", "Pt 6.000 4.010 50.523", "Pt 3.996 4.010 52.421", "Pt 1.993 4.010 54.340", "Pt 1.993 2.006 44.754", "Pt 7.995 2.006 46.669", "Pt 6.000 2.007 48.611", "Pt 3.997 2.007 50.527", "Pt 1.993 2.006 52.421", "Pt 8.004 2.006 54.340", "Pt 8.005 0.003 44.751", "Pt 6.000 0.003 46.675", "Pt 3.994 0.003 48.605", "Pt 1.993 0.003 50.526", "Pt 8.004 0.003 52.421", "Pt 6.000 0.003 54.340", "Pt 1.993 6.014 44.754", "Pt 7.995 6.014 46.669", "Pt 6.000 6.014 48.611", "Pt 3.997 6.014 50.527", "Pt 1.993 6.014 52.421", "Pt 8.004 6.014 54.340", "Pt 8.005 4.010 44.751", "Pt 6.000 4.010 46.675", "Pt 3.994 4.010 48.605", "Pt 1.993 4.010 50.526", "Pt 8.004 4.010 52.421", "Pt 6.000 4.010 54.340"], "doped": ["As 1.995 0.055 7.328", "Ga 4.171 4.026 8.935", "As 3.997 6.024 10.347", "Ga 6.001 1.985 11.762", "As 6.000 4.008 13.163", "Ga -0.002 0.003 14.595", "As 8.003 2.007 16.011", "As 1.994 3.874 7.717", "Ga 3.824 0.018 8.935", "As 3.997 2.017 10.346", "Ga 6.001 6.032 11.764", "As 6.000 0.002 13.194", "Ga 7.995 4.010 14.595", "As 8.003 6.014 16.011", "As 6.002 7.880 7.717", "Ga 7.831 4.026 8.935", "As 8.004 6.025 10.346", "Ga 1.994 2.025 11.764", "As 1.993 4.009 13.195", "Ga 3.988 0.003 14.594", "As 3.997 2.007 16.011", "As 6.001 4.060 7.329", "Ga 0.165 0.019 8.935", "As 8.005 2.018 10.346", "Ga 1.994 5.991 11.763", "As 1.993 0.001 13.163", "Ga 4.006 4.010 14.594", "As 3.997 6.014 16.011", "H 1.994 6.561 7.201", "H 1.994 4.654 6.433", "H 1.993 2.507 7.082", "H 6.002 6.513 7.083", "H 6.001 0.646 6.433", "H 6.001 2.552 7.205", "Ga 1.993 6.011 17.426", "As 1.992 0.003 18.840", "Ga 3.996 4.010 20.260", "As 3.994 6.014 21.676", "Ga 5.999 2.006 23.088", "As 5.998 4.010 24.502", "Ga 7.998 0.003 25.925", "As 7.993 2.007 27.343", "Ga 1.992 6.011 28.742", "As 1.990 0.003 30.146", "Ga 3.980 4.010 31.598", "Ga 1.993 2.009 17.426", "As 1.993 4.010 18.844", "Ga 3.993 0.003 20.260", "As 3.994 2.007 21.676", "Ga 5.999 6.015 23.088", "As 5.999 0.003 24.504", "Ga 7.995 4.010 25.926", "As 7.993 6.014 27.343", "Ga 1.992 2.010 28.742", "As 1.994 4.010 30.157", "Ga 3.960 0.003 31.596", "Ga 6.000 6.016 17.428", "As 5.999 0.003 18.846", "Ga 8.003 4.010 20.259", "As 8.004 6.014 21.675", "Ga 1.991 2.008 23.095", "As 1.991 4.010 24.515", "Ga 3.998 0.003 25.922", "As 4.001 2.006 27.339", "Ga 5.995 6.019 28.773", "As 5.995 0.003 30.205", "Ga -0.001 4.010 31.579", "Ga 6.000 2.004 17.427", "As 5.999 4.010 18.842", "Ga 8.005 0.003 20.259", "As 8.004 2.007 21.675", "Ga 1.991 6.013 23.095", "As 1.990 0.003 24.511", "Ga 4.001 4.010 25.924", "As 4.001 6.015 27.339", "Ga 5.995 2.002 28.773", "As 5.992 4.010 30.186", "Ga 0.017 0.003 31.592", "As 3.955 6.015 33.015", "Ga 6.004 1.990 34.352", "As 5.987 4.010 35.694", "Ge 7.969 0.003 37.384", "Pt 7.992 1.986 38.850", "Pt 6.008 2.012 40.947", "Pt 3.990 2.017 42.855", "Pt 3.979 0.003 40.949", "Pt 1.988 0.003 42.837", "Pt 2.010 0.003 39.017", "As 3.955 2.005 33.015", "Ga 6.004 6.031 34.352", "As 5.999 0.003 35.785", "Ga 7.829 4.010 37.309", "Pt 7.992 6.034 38.850", "Pt 6.008 6.009 40.947", "Pt 3.990 6.003 42.855", "Pt 3.934 4.010 40.898", "Pt 1.985 4.010 42.830", "Pt 1.987 4.010 38.718", "As 0.022 6.006 32.998", "Ga 1.979 2.026 34.499", "As 1.986 4.010 35.982", "Ga 4.026 0.003 37.353", "Pt 4.006 2.004 38.908", "Pt 1.989 2.040 40.894", "Pt -0.003 2.019 42.849", "Pt 0.010 0.003 40.939", "Pt 6.004 0.003 42.830", "Pt 5.986 0.003 39.062", "As 0.022 2.014 32.999", "Ga 1.979 5.995 34.498", "As 1.983 0.003 35.863", "Ga 4.156 4.010 37.331", "Pt 4.006 6.017 38.908", "Pt 1.989 5.981 40.894", "Pt -0.004 6.001 42.849", "Pt 0.057 4.010 40.847", "Pt 6.008 4.010 42.814", "Pt 5.995 4.010 39.091", "Pt 6.003 2.012 44.742", "Pt 4.000 2.004 46.671", "Pt 1.993 2.008 48.613", "Pt 8.002 2.006 50.530", "Pt 6.000 2.007 52.421", "Pt 3.997 2.007 54.340", "Pt 3.995 0.003 44.753", "Pt 1.995 0.003 46.682", "Pt 8.004 0.003 48.607", "Pt 5.999 0.003 50.526", "Pt 3.996 0.003 52.421", "Pt 1.993 0.003 54.340", "Pt 6.003 6.009 44.742", "Pt 3.999 6.016 46.671", "Pt 1.993 6.013 48.613", "Pt 8.002 6.014 50.530", "Pt 6.000 6.014 52.421", "Pt 3.997 6.014 54.340", "Pt 3.995 4.010 44.762", "Pt 1.994 4.010 46.687", "Pt 8.006 4.010 48.609", "Pt 6.000 4.010 50.524", "Pt 3.996 4.010 52.421", "Pt 1.993 4.010 54.340", "Pt 1.989 2.012 44.754", "Pt 7.999 2.006 46.676", "Pt 5.999 2.005 48.614", "Pt 3.997 2.006 50.530", "Pt 1.993 2.007 52.421", "Pt 8.004 2.007 54.340", "Pt 8.003 0.003 44.763", "Pt 5.996 0.003 46.680", "Pt 3.994 0.003 48.608", "Pt 1.993 0.003 50.526", "Pt 8.004 0.003 52.421", "Pt 6.000 0.003 54.340", "Pt 1.989 6.008 44.754", "Pt 7.999 6.014 46.676", "Pt 5.999 6.015 48.614", "Pt 3.997 6.014 50.530", "Pt 1.993 6.014 52.421", "Pt 8.004 6.014 54.340", "Pt 8.003 4.010 44.766", "Pt 5.998 4.010 46.686", "Pt 3.993 4.010 48.608", "Pt 1.993 4.010 50.529", "Pt 8.004 4.010 52.421", "Pt 6.000 4.010 54.340"]}, "notes_on_the_results": {"warnings": ["In r²SCAN a site about halfway to the interior of GaAs differs from the like site there by −0.27 eV, so that reference depends on its depth or its neighbours."]}, "run_times": ["r²SCAN relaxation in our DFT code, 18 runs (166 atoms): 454 to 1,268 s each on 16 vCPUs (AMD EPYC).", "search of the dopant's sites with the learned potential PET-MAD (166 atoms): 260 s on 16 vCPUs (AMD EPYC).", "r²SCAN single point in our DFT code, 11 runs (166 to 332 atoms): 371 to 1,836 s each on 32 vCPUs (AMD EPYC, Intel Xeon).", "HSE06 single point in our DFT code, 4 runs (166 atoms): 467 to 563 s each on 32 vCPUs (AMD EPYC).", "r²SCAN single point in our DFT code, 8 runs (166 atoms): 108 to 189 s each on 16 vCPUs (AMD EPYC).", "run in our DFT code that needed a larger machine, 4 runs (166 atoms): 603 to 661 s each on 32 vCPUs (AMD EPYC).", "run in our DFT code that needed a larger machine (166 atoms): 490 s on 60 vCPUs (AMD EPYC).", "HSE06 single point in our DFT code, 4 runs (166 atoms): 498 to 645 s each on 60 vCPUs (AMD EPYC, Intel Xeon).", "r²SCAN relaxation in our DFT code, 4 runs (332 atoms): 739 to 1,462 s each on 32 vCPUs (AMD EPYC).", "r²SCAN band edges of a bulk crystal in our DFT code, 2 runs (2 atoms): 5 to 7 s each on 16 vCPUs (AMD EPYC).", "HSE06 band edges of a bulk crystal in our DFT code (2 atoms): 8 s on 16 vCPUs (AMD EPYC)."]}